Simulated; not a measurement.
{"formula": "TaS3", "space_group": "C2/m", "property": "vacancy", "of": {"defect": "Ta vacancy", "site": ["Ta", "4i", 0.151, 0, 0.4506], "charge": 0}, "method": {"name": "r²SCAN+rVV10 supercell, relaxed in a fixed cell", "program": "dft", "known_error": "In 25 pure metals the vacancy's energy was 0.3 eV from the measured one on average and up to 1.1 eV off; no alloy or metallic compound was checked, and of magnetic compounds only two oxides, whose O vacancies were 0.3 and 0.9 eV too high."}, "notes": ["It is in a supercell of 72 atoms that repeats every 10.0 Å.", "In the compound the chemical potential of Ta is at most its element's, and wherever it is lower, the vacancy costs less by as much.", "An element's sites are numbered in the order in which the structure lists them.", "The values leave out spin–orbit coupling."], "caution": "Some of these results are doubtful; see the notes after them.", "values": {"formation_energy_with_its_atom_put_in_its_element_eV": 5.12, "the_same_with_no_atom_moved_eV": 5.76, "element_as": "bcc Ta (space group Im-3m)", "change_of_net_moment_muB": 0.0}, "structure": {"cell": {"a": 20.056, "b": 3.348, "c": 15.172, "beta": 112.26}, "sites": [["Ta", "4i", 0.151, 0, 0.4506], ["Ta", "4i", 0.1512, 0, 0.951], ["Ta", "4i", 0.3276, 0, 0.7883], ["S", "4i", 0.1033, 0, 0.269], ["S", "4i", 0.1029, 0, 0.0849], ["S", "4i", 0.2741, 0, 0.592], ["S", "4i", 0.2689, 0, 0.2599], ["S", "4i", 0.2738, 0, 0.9316], ["S", "4i", 0.3804, 0, 0.1832], ["S", "4i", 0.3795, 0, 0.446], ["S", "4i", 0.4493, 0, 0.1091], ["S", "4i", 0.45, 0, 0.5889]], "relaxed_in": "r²SCAN+rVV10", "starting_structure": "a measured one from the Crystallography Open Database"}, "ground_state": {"method": "r²SCAN+rVV10", "program": "dft", "energy_above_hull_meV_per_atom": 0, "magnetic_order": "none"}, "notes_on_the_results": {"notes": ["Of the sites that DFT relaxed, the cheapest is Ta1.", "Relaxing moves the nearest atoms: 8 S by between 0.09 Å inwards and 0.17 Å outwards.", "The defect shifts the Fermi level of so small a cell, so the energy can lie 0.5 eV above a lone defect's.", "A learned potential (PET-OMat) gave DFT its first guesses, and found no other low minimum by pushing the atoms around this vacancy. Also relaxed: Ta2, 0.11 eV higher (its largest move is S's 0.15 Å). A further site was relaxed only with that potential, which puts Ta3 higher, though it can misrank them."]}, "run_times": {"this_property": ["The learned potential PET-OMat, relaxations of a supercell with a vacancy (71 atoms, 3 defect positions): 2.7 min on 16 vCPUs (AMD EPYC).", "r²SCAN+rVV10 relaxation in a fixed cell, 3 runs (15 k-points, 6 steps): from 59 s to 72 s (both of those: 71 atoms) on 16 vCPUs (AMD EPYC), summing to 3.2 min.", "r²SCAN+rVV10 single point, 10 runs: from 11 s (24 atoms, 45 k-points) to 2.9 min (71 atoms, 100 k-points) on 16 vCPUs (AMD EPYC), summing to 13 min.", "Together these used 5.0 vCPU-hours.", "Its runs, timed or not, include those on the perfect crystal, but not any shared ones behind its element's energy."]}}